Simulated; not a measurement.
{"formula": "HfCuIn2", "space_group": "P4/mmm", "property": "optical response and colour of a metal", "method": {"name": "r²SCAN", "program": "dft", "known_error": "In our tests on 21 metals, its reflectance near 633 nm missed the measured one by 4 percentage points in the median, but by 19 to 28 in copper, TiN and AuAl₂, and in an earlier test by 38 in VN."}, "notes": ["The spectrum is that of independent particles, without local fields or spin–orbit coupling. The free electrons' damping isn't calculated, but taken as 0.1 eV. The transitions between bands are smeared by 0.1 eV, and their lifetimes, which would smooth peaks and dips, are left out.", "A reflectance is a flat surface's at normal incidence, and the colour is that of its mirror reflection in daylight. They and ε are means over polarisations. The film is free-standing and has that mean ε, and the sunlight is AM1.5G. The sphere is far smaller than the wavelength, and a value for a range is a mean over photon energy.", "r²SCAN puts the filled d bands of Cu too high, so any transitions from them begin too low, in a true metal by some tenths of an eV.", "The lowest plasmon is taken as the first energy at which ε₁ rises through zero with an ε₂ under 2, or under 5 if that zero is sharp. The strongest peak of energy loss can lie far higher. Over 8 eV ε₁ often grazes zero, so the plasmon can be many eV wide, and another zero could have counted. Its energy hasn't been tested against measurement."], "structure": {"cell": {"a": 4.267, "c": 4.184}, "sites": [["Hf", "1a", 0, 0, 0], ["Cu", "1c", 0.5, 0.5, 0], ["In", "2e", 0, 0.5, 0.5]], "relaxed_in": "r²SCAN", "starting_structure": "a calculated one from the Alexandria database"}, "values": {"unscreened_plasma_energy_of_free_electrons_eV": 4.9, "least_unscreened_plasma_energy_over_polarisations_eV": 4.81, "polarisation_of_plasmon_and_onset": "none, as they are those of the mean ε", "lowest_plasmon_eV": 13.15, "interband_onset_eV": null, "reflectance_percent": {"450 nm": 53, "550 nm": 54, "633 nm": 52, "650 nm": 51}, "permittivity_at_633_nm": {"ε1": 9.3, "ε2": 23}, "interband_ε2": {"0.5 eV": 18, "0.75 eV": 19, "1 eV": 20, "1.25 eV": 18, "1.5 eV": 16, "2 eV": 24, "3 eV": 15, "5 eV": 13}, "colour_CIELAB": {"L*": 78, "a*": -2, "b*": 1, "C*": 2}, "sunlight_absorbed_by_an_opaque_piece_percent": 46, "daylight_through_a_10_nm_film_percent": 19, "width_of_hyperbolic_range_eV": 0.0, "absorption_of_a_small_sphere_in_water_um2_per_um3": {"400 to 700 nm": 13, "700 to 1350 nm": 6.2}, "mean_interband_ε2_from_800_to_2500_nm": 18}, "ground_state": {"method": "r²SCAN", "program": "dft", "energy_above_hull_meV_per_atom": 65, "magnetic_order": "none"}, "notes_on_the_results": {"notes": ["The free electrons' plasma energy is 4.90 eV (4.8 across c and 5.1 along c). The mean ε₁ first rises through zero at 1.11 eV, but with an ε₂ of 21 that is too damped to count as a plasmon. The lowest zero that is sharp, or has little loss, is the plasmon at 13.15 eV.", "Up to 8 eV, the mean ε₂ of the transitions between bands has local peaks of 20 at 1.0 eV and 24 at 2.1 eV. It is already over 1 at 0.3 eV, the lowest energy that is looked at, so no onset is given. A clear window, in which it stays under 1 just above the plasmon, is looked for only where the plasmon lies under 5 eV.", "At 633 nm, depending on the polarisation, it reflects 53% across c and 49% along c, a contrast of 4 points.", "The absorption of a small sphere of it in water has no strong, clear peak between 0.5 and 5 eV, but rises to 41 μm² per μm³ by 5 eV. The sphere's plasmon needs ε₁ near −3.5 and a small ε₂.", "From 3.54 eV to 4.26 eV, ε₁ is negative for one polarisation and positive for another, and that is the widest of several such stretches. But to count as hyperbolic it has to be larger in size than ε₂ in both, and no such range is 0.05 eV wide. Within that stretch it comes nearest at 3.76 eV, where ε is −0.62 + 13i across c and 1.1 + 13i along c."]}, "run_times": {"this_property": ["r²SCAN single point with independent-particle optics (4 atoms, 700 k-points, 175-point k-mesh for the optics, 65 bands, k·p interpolation between the k-points): 24 s on 4 vCPUs (AMD EPYC)."]}}